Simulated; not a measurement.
{"formula": "V2CoNi5", "space_group": "Pbam", "property": "magnetic ground state among collinear orders", "method": {"name": "r²SCAN", "program": "dft", "known_error": "On metals of V to Ni other than oxides and halides in our tests, it told rightly whether a magnet has a net moment or is an antiferromagnet in 82 of 96, made strong magnets' net moments 14% too large on average, and gave moments to 13 of 22 that have no magnetic order. Its competing phases and elements may have used any of our builds. Put on one zero, their energies agreed within 0.13 meV per atom in nine of ten, but about one magnetic run in fifty ended in another state."}, "notes": ["The moments are spins alone, and a site's is that within a sphere whose radius is about 0.4 of its atom's shortest bond.", "A label such as Ni3 counts that element's sites, in the structure's order.", "The polarisation is averaged over about 0.1 eV.", "Moments that are too large can reverse the polarisation's sign, as they do in iron.", "r²SCAN puts the magnetic metals Cr, Fe and Co too low in energy beside many of their compounds, so one that has been made can seem unstable, most of all where that element is among its competing phases.", "In our tests r²SCAN made most magnetic metals' net moments too large, a few by over half. A weak moment can be several times too large, and even a large one may not be real."], "caution": "Some of these results are doubtful; see the notes after them.", "values": {"magnetic_order": "ferrimagnetic", "kind_of_order_is_decided_in_this_method": true, "net_moment_μB_per_formula_unit": 1.22, "magnetisation_T": 0.16, "site_moments_μB": {"V": 0.97, "Co": -1.25, "Ni3": 0.07}, "spin_polarisation_at_fermi_level_percent": 94, "list_of_orders": [{"order": "the ground state's order (spins opposed in all of the Co–V pairs at 2.45 Å, none of the V–V pairs at 3.57 Å and none of the Co–Co pairs at 5.60 Å)", "energy_meV_per_magnetic_atom": 0}, {"order": "spins opposed in half of the Co–V pairs at 2.45 Å, all of the V–V pairs at 3.57 Å and none of the Co–Co pairs at 5.60 Å (0.7 μB on V and 0.8 μB on Co)", "energy_meV_per_magnetic_atom": 28}, {"order": "spins opposed in all of the Co–V pairs at 2.45 Å, 2/3 of the V–V pairs at 3.57 Å and half of the Co–Co pairs at 5.60 Å (0.7 μB on V)", "energy_meV_per_magnetic_atom": 28}]}, "structure": {"cell": {"a": 5.005, "b": 10.012, "c": 3.497}, "sites": [["V", "4g", 0.241, 0.1229, 0], ["Co", "2b", 0, 0, 0.5], ["Ni", "2d", 0, 0.5, 0.5], ["Ni", "4g", 0.2434, 0.3741, 0], ["Ni", "4h", 0.0095, 0.7501, 0.5]], "relaxed_in": "r²SCAN", "starting_structure": "a calculated one from the Alexandria database"}, "ground_state": {"method": "r²SCAN", "program": "dft", "energy_above_hull_meV_per_atom": 52}, "notes_on_the_results": {"notes": ["By their coarse meshes of k-points, the list's energies can be several meV off.", "Spins are opposed in all of the Co–V pairs at 2.45 Å and in none of the V–V pairs at 3.45 Å.", "This is the lowest state found from 27 collinear starts. The list's distances and energies, per V or Co atom, are from rougher runs with fewer k-points, on the structure relaxed from parallel spins. Some spins of a parallel start turned over by themselves, so there is no relaxed parallel state to compare with. The list leaves out further states, from +28 up."]}}